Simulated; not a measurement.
{"formula": "FeRu4Al5", "space_group": "P4/mmm", "property": "magnetocrystalline anisotropy and orbital moments", "method": {"name": "r²SCAN with spin–orbit coupling, in the projected form, by second variation, summed by tetrahedra", "program": "dft", "known_error": "On 20 ferromagnetic metals in our tests, given their measured structures and orders, it had the measured easy direction for 16 and the anisotropy constant within a factor of two for 10, but another order can reverse its sign. r²SCAN has no unique form for spins that can tilt. On 60 random magnets with small cells, in the DFT code but with smearing, older PAW data and coarser k-meshes, the spin–orbit part in its multicollinear form, which we trust less, differed from the projected form's by a median of 21%, and had the other sign for 6. In the projected form, second variation came within 10% of self-consistent runs for 56 of the 58 of those that had both."}, "notes": ["In the calculated order, spins are opposed in half of the Fe–Fe pairs at 3.03 Å and in all at 4.28 Å. The real crystal's pattern can be another.", "The anisotropy is for 0 K, and includes the dipolar energy. We haven't tested the orbital moments against measurements.", "An element's sites are numbered as they come in the structure.", "The remaining notes are on the crystal's structure and ground state.", "r²SCAN puts the magnetic metals Cr, Fe and Co too low in energy beside many of their compounds, so one that has been made can seem unstable, most of all where that element is among its competing phases.", "r²SCAN can give a metal moments that are too large, or that the real one lacks, and can choose the wrong order."], "caution": "The crystal's structure or ground state is in some doubt; see the notes after the results.", "structure": {"cell": {"a": 3.026, "c": 14.426}, "sites": [["Fe", "1a", 0, 0, 0], ["Ru", "2g", 0, 0, 0.1898], ["Ru", "2g", 0, 0, 0.3973], ["Al", "1d", 0.5, 0.5, 0.5], ["Al", "2h", 0.5, 0.5, 0.0989], ["Al", "2h", 0.5, 0.5, 0.2963]], "relaxed_in": "r²SCAN", "starting_structure": "a calculated one from the Alexandria database"}, "values": {"anisotropy_constant_MJ_per_m3": -1.06, "anisotropy_energy_meV_per_magnetic_atom": -0.87, "easy_plane_at_right_angles_to": "c", "direction_is_clear_of_the_k_point_error": true, "orbital_moments_μB": {"spins along c": {"Fe": 0.037, "Ru1": 0.006, "Ru2": 0.004}, "spins along a": {"Fe": 0.056, "Ru1": 0.01, "Ru2": 0.001}}}, "ground_state": {"method": "r²SCAN", "program": "dft", "energy_above_hull_meV_per_atom": 49, "magnetic_order": "antiferromagnetic"}, "notes_on_the_results": {"notes": ["Spin–orbit coupling is added to the collinear state by second variation. In r²SCAN the spin moments within atomic spheres are Fe ±2.49, Ru1 ±0.13 μB.", "The spins lie in the plane at right angles to c. Along c they cost 0.87 meV per magnetic atom more, so K = −1.06 MJ/m³, to within about 0.01 from the k-points and how they are summed. Within the plane, a is easier than b by 0.08 meV per magnetic atom. The order has less symmetry than the crystal, and this is for the domain whose spins are reversed by the shortest step along b and kept by that along a.", "In meV per magnetic atom, the energy along a less that along c is made of −0.85 from spin–orbit coupling in second variation with smearing, +0.00 from removing the smearing and −0.02 from the dipolar fields between the atoms (without a sample's shape). Half the change in each element's spin–orbit energy is Fe −0.34, Ru −0.49, Al +0.00. That splits what two elements cause together equally between them, and would add up to the first part if second order were exact.", "Orbital moments are means over a site's atoms, projected on orthogonalised (Löwdin) atomic orbitals, in second variation, and positive where parallel to the atom's spin.", "The dipolar part is summed over the spin density of the run without spin–orbit coupling. It leaves out each atom's field on itself, taking an atom to be all the points that lie nearest to it. With touching spheres as the atoms, it would be −0.01 meV per magnetic atom, in place of −0.02.", "In its projected form, r²SCAN sees the spin density only along the direction that is being tested, so a tilt of the spins away from that direction has no exchange field.", "The finest k-mesh has 1,152 points. The directions' energies are summed on it by tetrahedra, which have no smearing but converge more slowly with the k-mesh. The density, the spin and orbital moments and the elements' shares have a Gaussian smearing of 0.1 eV. The PAW data and the cutoff, of 561 eV, are the defaults of the DFT code.", "The remaining notes are on the crystal's structure and ground state.", "In its magnetic order, a distortion strains the crystal by up to 0.3%, which is averaged out in the structure that is given."]}, "run_times": {"this_property": ["r²SCAN single point (20 atoms, 144 k-points, spin-polarised): 47 s on 8 vCPUs (Intel Xeon).", "NumPy and SciPy, dipolar sum over the spin density: 10 s on 8 vCPUs (Intel Xeon).", "r²SCAN single point with force-theorem magnetic anisotropy, continued from the converged state (20 atoms, 144 k-points, 1,152-point k-mesh for the non-self-consistent bands, spin-polarised): 7.3 min on 8 vCPUs (Intel Xeon).", "Together these used 66 vCPU-minutes."]}}